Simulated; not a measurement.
{"film": "Rh", "face": "Rh(111)", "precursor": "Rh(CH2CHCHCH2)Cp", "co_reactants": ["O2"], "abbreviations": {"CpH": "cyclopentadiene, C5H6", "Cp": "cyclopentadienyl, C5H5"}, "about": "A calculated cycle of thermal atomic layer deposition (ALD), in growth on one face of the film itself, so it says nothing of nucleation on another material. Its values are calculated, and use a measurement only where they say so. The precursor and the process may never have been tried, and volatility wasn't calculated. * marks an adsorbed species, (g) a gas and (s) a solid. Formulas show which atoms are joined, and no multiple bonds.", "caveat": "In rev-vdW-DF2's tests of this slab with Cl, CO and an adatom, a finer k-mesh than the energies' moved an energy of adsorption by up to 0.01 eV (0.6%), a wider cell (where the site was the same) by 0.04 eV (2.1%), and more held layers by 0.06 eV (3.0%), where the percentages are of those energies' mean size. The clean slab has no moment in rev-vdW-DF2, but r²SCAN+rVV10 has a magnetic state that is 3 meV an atom lower, which isn't used.", "series": ["Thermal ALD on Rh(111) with O2, in which the metal's precursor changes", "Thermal ALD on Rh(111) from Rh(CH2CHCHCH2)Cp, in which the co-reactant changes", "Thermal ALD from Rh(CH2CHCHCH2)Cp and O2, in which the film or its face changes"], "conditions": "Rh(CH2CHCHCH2)Cp at 10 Pa for 2 s, then O2 at 100 Pa for 10 s, each followed by 5 s in vacuum.", "method": {"slab": "The slab was cut from the crystal at rev-vdW-DF2's lattice (a = 3.811 Å), and is 6.6 Å thick, with its lowest 50% of atoms held.", "dft": "Plane-wave PAW DFT in our DFT code. Each adsorbed fragment and each step was calculated alone on a slab about 11 to 14 Å wide. Learned potentials proposed poses and paths, and rev-vdW-DF2 gave the structures and the adsorbates' harmonic vibrations. r²SCAN+rVV10, optB88-vdW and RPBE are single points on those. optB88-vdW is close kin to rev-vdW-DF2, so their agreement shows little. RPBE has no dispersion, and can leave a molecule unbound on those structures, which acts as a false barrier to its landing, so its kinetics means little for bulky precursors.", "network": "The steps were listed by rule: the loss of each ligand, the scissions of small fragments, chosen transfers of H and of ligands, and the ways to volatile products. A step outside that list may be faster. A metal complex or silane that any of our cycles doses is taken only in the pose in which it lands, even where a step makes it on the face. Some have a form that is lower by 0.2 to about 2 eV, so such a step can be far too slow. A larger ligand breaks down only by the one or two routes that a rough search with the learned potential PET-MAD found easiest, and takes H in one order. That choice matters: for one Ru precursor, adding other cycles' carbon fragments cut the growth 7 to 600 times, and the precursor's own deposition thousands of times.", "rates": "Harmonic transition-state theory, on the adsorbates' own modes less a saddle's lowest, with those under 50 cm⁻¹ raised to that, and ideal gases with their full entropy. There's no tunnelling, and equivalent paths count once. Diffusion and a molecule's landing in its adsorbed state are assumed to have no barrier. An atom joins or leaves a solid, with no barrier, as a bare adatom. On a flat face a lone one usually lies well above the solid, so the last ligand may leave more easily at a real step or island. A metal atom can also do so with one of the face's O, as at a kink, and in a further run with one halogen. Either can give etching, which may or may not be real. Where DFT's layers of a compound film's own elements, or of Al or Zn, gather into islands, atoms also pass straight between those and the solids, which can speed etching as well as growth, though a step's values are a lone adatom's. Other atoms first have to leave theirs.", "simulation": "Our own mean-field rate equations, with 15 sites a nm² and nothing fitted to measurements, ran from the clean face for up to 100 cycles. Residues can go on building up for thousands, so even a growth that isn't marked as still changing may later fall, or stop. By-products never return, one with a metal, Si or B but no C or H leaves no faster than its vapour pressure in that functional allows (where it isn't also a reactant, and the calculated solids and 100 Pa of O2 can make it up; RPBE's is often many powers of ten above the others', and can give false etching), and the face keeps its structure. In a cycle, residues stay on top and block the face, and a solid that their chemical potentials favour is only noted. The precursor was also run by itself, on the steps that all its cycles on this face share, and once more with its metal's carbides, nitrides, oxides and phosphides free to grow and one atomic layer of the film within reach. Any carbon of its own can also become graphite, with no barrier, in a third such run, and in no other. In those three its own O, and its N except on a nitride, are crowded as its other fragments are. No other solid has a surface of its own, so the model can miss the growth of an oxide that ends a real window. The cycles ended sooner only where they repeated exactly, or were very slow to integrate. Any others are marked as still changing if their deposit varied by over 5% plus 0.005 atoms a nm² in the last 30, unless they swing. A swing's mean can depend on the time steps. Bare foreign adatoms that are under 1e-20 a site name no solid, unless the face also holds islands of them, or bare carbon chains.", "crowding": "A fragment's binding weakens as in DFT's layers of it, or of one with the same two or more atoms other than H, and steeply beyond the densest, which a small cell can make too sharp for a large ligand. Any other, and NH3, is raised by the layer's spreading pressure times its van der Waals footprint, and if it's volatile by at most its binding. Any attraction in DFT's layers is left out, unless single atoms gather into islands. A gas with a calculated vapour pressure counts as volatile above 1e-4 Pa, a sharp switch that can itself start or stop the growth. Only this cycle's own layers lend their curves, so another cycle on this face may crowd the same fragment differently. A molecule that may lie on top of the layer takes almost no room, so one that evaporates slowly can pile up past a layer. A metal complex's saddle is raised as its reactants are, and any other by the mean of its two sides. There are no hydrogen bonds between unlike species, so NH3 and H2O are hindered too much. In 5678 of our rev-vdW-DF2 calculations of a fragment or a saddle in a layer of another, made after this rule was chosen, the mean rise was 0.52 eV, and 0.80 eV by this rule, whose mean error was 0.50 eV (77% of the rises' mean size). 40% of those layers were of O, CO, Cl or F, and 75% on pure metals. A full layer can jam, since a step's products need their whole size in it, which can give a false lack of growth. Growth can be very sensitive to those sizes: making one residue 7% smaller cut one cycle's a hundredfold, and giving fragments that differ only in H their own sizes, in place of one, moved some onsets by over 200 K, in several functionals alike. The model also assumes that H crowds only H, that bare metal atoms crowd only each other, that a co-reactant's own O, N, halogen, Si, B, Al or Zn species crowd only each other (but for O beside a halide or oxide precursor), and that all the rest crowd each other. In DFT's layers those groups do crowd each other. The assumption stands in for a real layer's defects and for reactions on top of it, so the groups' amounts can add up to more than a real face holds. One further run has a single group. Where a layer was calculated in two cells, and its lone fragment binds more strongly in the wider one than in the narrower, that gain counts as part of the crowding here, also for the fragments that take its curve, and so isn't in the printed steps."}, "checks_against_measurements": ["This model missed our pass mark against published processes (70% of each outcome right, and temperatures within 50 K, better than guessing their median and 75% in order). So did an earlier version, whose cases guided its changes. It ran at its own doses, on flat faces, and is fitted to no case, but wasn't built blind to any. Growth counted, self-limited or not, at any temperature that the paper tried, unless one foreign solid stayed favoured. The figures are rev-vdW-DF2's. Its new cases are too few for a pass. Of 6 processes that grew the metal, it grew it in 3, but all of those are just old cases with one more dose. In 6 that grew an oxide or a nitride, it grew no metal, but nothing else either. For 7 precursors, its temperatures of decomposition were a mean 219 K from the published ones (42% of the absolute temperature; +162 K with its sign), or 120 K (23%; +40 K) if their carbon can become graphite, against 85 K for guessing their median. Many of the published ones are only upper bounds, and one is disputed. On the old cases, which are no test of the changes, it grew the metal in 19 of the 24 that did (RPBE in 4, and rev-vdW-DF2 in 2 if every adsorbate crowds every other), and wrongly in 3 of the 11 that didn't. It was off by 78 K (16%; +58 K) in 18 lowest reported temperatures of growth, against 47 K for guessing, and by 267 K (50%; +255 K) in 8 of decomposition, or 126 K (24%; +37 K) with graphite, against 86 K. Temperatures outside 50 to 650 °C count as those ends, and without graphite 9 of the 15 precursors didn't decompose below 650 °C. Most of the processes that grew the metal burn the ligands of Ru, Rh or Ir, and none confirms the model's growth from a chloride, or of a silicide or an aluminide.", "Against the tabulated enthalpies of 26 whole reactions of 12 precursors (halides, carbonyls and RuO₄), for each molecule of precursor, the mean absolute error was 1.57 eV (47% of the mean size) in rev-vdW-DF2, 1.59 (47%) in r²SCAN+rVV10, 1.94 (57%) in optB88-vdW and 1.76 (52%) in RPBE. Every one was too far uphill in every method, so the methods' spread doesn't show this error. VASP repeated three of them in all but RPBE, and was a further 0.05 to 0.36 eV uphill (2% to 13% of the error). In rev-vdW-DF2, 93 differences between them of over 0.3 eV (5.1 on average) were 15% off, and 95% had the right sign. So rev-vdW-DF2 missed our pass mark (0.5 eV and 15%). For 3 that burn two precursors' ligands, the mean absolute error was 5.53 eV (8.9% of the mean size) in rev-vdW-DF2, 4.46 (7.1%) in r²SCAN+rVV10, 5.67 (9.1%) in optB88-vdW and 4.88 (7.8%) in RPBE. So rev-vdW-DF2 missed our pass mark (the same).", "Against 15 barriers of small molecules on Ru, Rh, Ir and NiAl, derived from measurements (three are those of functionals that match molecular beams, one of them RPBE), the mean absolute error was 0.41 eV (46% of the mean size) in rev-vdW-DF2, 0.50 (55%) in r²SCAN+rVV10, 0.35 (39%) in optB88-vdW and 0.16 (18%) in RPBE. On average rev-vdW-DF2 put the 7 from the gas 0.56 eV (77%) too low, the 5 splittings on the surface 0.29 eV (31%) too low and the 3 recombinations 0.28 eV (22%) too high. In rev-vdW-DF2, 29 differences between them of over 0.2 eV (0.87 on average) were 58% off, and 86% had the right sign. So rev-vdW-DF2 missed our pass mark (0.2 eV and 25%, with differences under 50% off and 85% right in sign). RPBE met it. Trends between faces are barely tested. No measured case had a halogen, a precursor or a large ligand, or was on Mo or a silicide.", "Against 9 binding energies of H, O and small molecules on Ru, Rh and Ir, derived from measurements, the mean absolute error was 0.33 eV (29% of the mean size) in rev-vdW-DF2, 0.49 (43%) in r²SCAN+rVV10, 0.33 (29%) in optB88-vdW and 0.29 (25%) in RPBE. In rev-vdW-DF2, all of them were too strong. RPBE's error is mostly that of NH₃ and two alkanes, which it binds too weakly or not at all. In rev-vdW-DF2, 7 differences between them of over 0.2 eV (0.61 on average) were 25% off, and 100% had the right sign. So rev-vdW-DF2 missed our pass mark (0.2 eV and 25%, with differences under 50% off and 85% right in sign). Trends between faces are barely tested. No measured case had a halogen, a precursor or a large ligand, or was on Mo or a compound."], "this_network": {"fragments": 97, "steps": {"with a saddle": 181, "with an estimated top": 4, "left out for want of a value": 1}, "layers": 13, "left_out": ["CH2* + O* → CH* + OH*"]}, "how_steps_are_given": "Each functional's list is the reaction energy and the barrier (electronic, in eV), and log10 of the rate constant per second at 200, 300 and 400 °C. All are for the bare face, and count from reactants that lie apart, so crowding changes them. A rate is the constant times each reactant's coverage, and a landing's is for one site at its dose's pressure. The bonds and the prefactor are rev-vdW-DF2's, and the prefactor goes with the electronic barrier at 300 °C. The lists of fastest steps rank only scissions, chosen transfers and desorption, and not additions or most other reverse steps, which may be faster.", "cycle": {"simulation": "rev-vdW-DF2's at 300 °C", "outcome": "self-limited growth", "its last cycle's balance for each Rh atom, to two figures, without traces but with side reactions, which an endless supply of gas can make huge": "Rh(CH2CHCHCH2)Cp(g) + 9.3 O2(g) → Rh(s) + 7.8 CO2(g) + 0.94 CO(g) + 3.1 H2(g) + 2.2 H2O(g)", "route": "One closed route along that cycle's net flows, for one unit of Rh. Others run beside it, so its net reaction needn't be the balance.", "net": {"reaction": "Rh(CH2CHCHCH2)Cp(g) + 19/2 O2(g) → Rh(s) + 9 CO2(g) + 9/2 H2(g) + H2O(g)", "electronic energy, and free energy at 200, 300 and 400 °C with each gas at 1 bar, in eV": {"rev-vdW-DF2": [-39.13, -41.65, -42.07, -42.51], "r²SCAN+rVV10": [-38.39, -40.91, -41.33, -41.78], "optB88-vdW": [-39.37, -41.88, -42.31, -42.75], "RPBE": [-38.46, -40.98, -41.4, -41.84]}, "agreement": "The functionals agree on the sign at 300 °C, where they differ by up to 0.98 eV, or 2% of its mean size.", "by_other_methods": {"about": "Enthalpy at 298 K, partly from measurement. The gases and the solid's free atoms are in each method, in Gaussians, with rev-vdW-DF2's vibrations. The atoms condense by their elements' measured enthalpies of sublimation (CRC Handbook, 2000), and a compound forms from its elements in rev-vdW-DF2. It has no spin–orbit coupling, whose lowering of a heavy atom would put deposition further downhill. No rate or simulation uses it. Against the tabulated enthalpies of 12 reductions of gaseous halides and oxides by H₂, the mean absolute error was 0.46 eV (20% of the mean size) in ωB97M-V, 0.55 (23%) in ωB97M(2) and 0.35 (15%) in CCSD(T). So ωB97M-V missed our pass mark (0.5 eV and 15%). On the 26 reactions by which the slabs' methods were checked, the mean absolute error was 0.72 eV (21% of the mean size) in ωB97M-V, 0.85 (25%) in ωB97M(2) and 0.32 (9.4%) in CCSD(T). On the 3 that burn ligands, the mean absolute error was 1.68 eV (2.7% of the mean size) in ωB97M-V, 1.68 (2.7%) in ωB97M(2) and 0.32 (2.1%) in CCSD(T) (on the 1 that gave a value). No scored case had Rh or Ir.", "enthalpy_at_25_°C_eV": {"CCSD(T)": -41.49, "ωB97M-V": -41.19, "ωB97M(2)": -40.87}}}, "doses": [{"dose": "Rh(CH2CHCHCH2)Cp", "sum": "Rh(CH2CHCHCH2)Cp(g) + 6 O* → Rh(s) + 3 CO2(g) + 2 CCHC* + 9/2 H2(g)", "steps": [{"step": "Rh(CH2CHCHCH2)Cp(g) → Rh(CH2CHCHCH2)(Cp)*", "rev-vdW-DF2": [-2.83, 0.0, 3.7, 3.7, 3.7], "r²SCAN+rVV10": [-3.29, 0.0, 3.7, 3.7, 3.7], "optB88-vdW": [-2.8, 0.0, 3.7, 3.7, 3.7], "RPBE": [-0.57, 0.0, 3.7, 3.7, 3.5]}, {"step": "Rh(CH2CHCHCH2)(Cp)* → Rh(CH2CHCHCH2)* + (Cp)*", "rev-vdW-DF2": [-0.59, 0.0, 12.3, 12.3, 12.3], "r²SCAN+rVV10": [-0.69, 0.0, 12.3, 12.3, 12.3], "optB88-vdW": [-0.6, 0.0, 12.5, 12.5, 12.4], "RPBE": [-0.5, 0.0, 12.6, 12.6, 12.5], "bonds_at_the_saddle": "Rh–C 2.68 Å", "log10_prefactor": 12.3}, {"step": "(Cp)* + O* → cyclo[CH(O)CHCHCHCH]*", "rev-vdW-DF2": [0.99, 1.55, -3.7, -0.8, 1.2], "r²SCAN+rVV10": [1.1, 1.67, -5.0, -1.9, 0.3], "optB88-vdW": [0.97, 1.53, -3.5, -0.6, 1.4], "RPBE": [0.95, 1.61, -4.4, -1.4, 0.7], "bonds_at_the_saddle": "O–C 1.89 Å", "log10_prefactor": 12.8}, {"step": "cyclo[CH(O)CHCHCHCH]* → CHCHCHCHCHO*", "rev-vdW-DF2": [-0.4, 0.67, 6.6, 7.7, 8.6], "r²SCAN+rVV10": [-0.53, 0.69, 6.4, 7.6, 8.5], "optB88-vdW": [-0.37, 0.67, 6.5, 7.7, 8.6], "RPBE": [-0.3, 0.68, 6.4, 7.6, 8.5], "bonds_at_the_saddle": "C–C 2.02 Å", "log10_prefactor": 13.7}, {"step": "CHCHCHCHCHO* → CHCHCHCHCO* + H*", "rev-vdW-DF2": [-0.44, 0.36, 10.7, 11.1, 11.4], "r²SCAN+rVV10": [-0.47, 0.35, 10.8, 11.2, 11.5], "optB88-vdW": [-0.35, 0.44, 9.8, 10.4, 10.8], "RPBE": [-0.46, 0.35, 10.8, 11.2, 11.5], "bonds_at_the_saddle": "C–H 1.49 Å", "log10_prefactor": 14.3}, {"step": "CHCHCHCHCO* → CCHCHCHCO* + H*", "rev-vdW-DF2": [0.01, 0.6, 8.4, 9.3, 9.9], "r²SCAN+rVV10": [-0.09, 0.59, 8.4, 9.3, 10.0], "optB88-vdW": [0.09, 0.68, 7.5, 8.6, 9.3], "RPBE": [0.07, 0.63, 8.0, 9.0, 9.7], "bonds_at_the_saddle": "C–H 1.56 Å", "log10_prefactor": 14.5}, {"step": "Rh(CH2CHCHCH2)* → Rh(CH2CHCHCH)* + H*", "rev-vdW-DF2": [-0.21, 0.44, 9.5, 10.0, 10.4], "r²SCAN+rVV10": [-0.3, 0.39, 10.0, 10.5, 10.8], "optB88-vdW": [-0.1, 0.59, 7.9, 8.7, 9.3], "RPBE": [0.11, 0.63, 7.4, 8.3, 8.9], "bonds_at_the_saddle": "C–H 1.60 Å", "log10_prefactor": 13.9}, {"step": "CCHCHCHCO* → CHCHCHC* + CO*", "rev-vdW-DF2": [-0.66, 0.7, 6.7, 8.0, 8.8], "r²SCAN+rVV10": [-0.68, 0.77, 6.0, 7.3, 8.3], "optB88-vdW": [-0.6, 0.71, 6.6, 7.9, 8.8], "RPBE": [-0.77, 0.53, 8.6, 9.5, 10.1], "bonds_at_the_saddle": "C–C 1.82 Å", "log10_prefactor": 14.1}, {"step": "Rh(CH2CHCHCH)* → Rh* + CH2CHCHCH*", "rev-vdW-DF2": [0.23, 0.53, 7.6, 8.6, 9.2], "r²SCAN+rVV10": [0.28, 0.53, 7.5, 8.5, 9.2], "optB88-vdW": [0.24, 0.55, 7.3, 8.3, 9.0], "RPBE": [0.22, 0.6, 6.8, 7.9, 8.6], "bonds_at_the_saddle": "Rh–C 2.73 Å", "log10_prefactor": 13.2}, {"step": "CH2CHCHCH* → CH2CHCHC* + H*", "rev-vdW-DF2": [-0.17, 0.39, 10.1, 10.7, 11.1], "r²SCAN+rVV10": [-0.27, 0.33, 10.7, 11.2, 11.5], "optB88-vdW": [-0.09, 0.47, 9.2, 9.9, 10.4], "RPBE": [-0.13, 0.43, 9.6, 10.2, 10.7], "bonds_at_the_saddle": "C–H 1.56 Å", "log10_prefactor": 14.1}, {"step": "CH2CHCHC* → CHCHCHC* + H*", "rev-vdW-DF2": [-0.03, 0.61, 7.8, 8.7, 9.3], "r²SCAN+rVV10": [-0.11, 0.59, 8.1, 8.9, 9.5], "optB88-vdW": [0.13, 0.73, 6.5, 7.6, 8.4], "RPBE": [0.15, 0.76, 6.3, 7.4, 8.2], "bonds_at_the_saddle": "C–H 1.62 Å", "log10_prefactor": 14.1}, {"step": "CHCHCHC* → CCHCHC* + H*", "times": "2", "rev-vdW-DF2": [-0.25, 0.33, 10.8, 11.2, 11.5], "r²SCAN+rVV10": [-0.31, 0.3, 11.0, 11.4, 11.7], "optB88-vdW": [-0.21, 0.38, 10.2, 10.7, 11.1], "RPBE": [-0.23, 0.36, 10.4, 10.9, 11.3], "bonds_at_the_saddle": "C–H 1.57 Å", "log10_prefactor": 14.1}, {"step": "CCHCHC* + O* → CCHCHCO*", "times": "2", "rev-vdW-DF2": [0.0, 1.73, -4.7, -1.5, 0.8], "r²SCAN+rVV10": [0.07, 1.94, -6.9, -3.3, -0.8], "optB88-vdW": [-0.02, 1.65, -3.8, -0.8, 1.4], "RPBE": [-0.1, 1.61, -3.4, -0.4, 1.7], "bonds_at_the_saddle": "C–O 1.89 Å", "log10_prefactor": 13.8}, {"step": "CCHCHCO* → CHCHC* + CO*", "times": "2", "rev-vdW-DF2": [-0.43, 0.87, 4.9, 6.5, 7.6], "r²SCAN+rVV10": [-0.47, 0.92, 4.3, 6.0, 7.2], "optB88-vdW": [-0.42, 0.87, 4.9, 6.5, 7.6], "RPBE": [-0.56, 0.68, 6.9, 8.1, 9.0], "bonds_at_the_saddle": "C–C 1.80 Å", "log10_prefactor": 14.1}, {"step": "CHCHC* → CCHC* + H*", "times": "2", "rev-vdW-DF2": [0.23, 0.75, 6.4, 7.6, 8.4], "r²SCAN+rVV10": [0.19, 0.75, 6.4, 7.6, 8.4], "optB88-vdW": [0.32, 0.84, 5.5, 6.8, 7.8], "RPBE": [0.29, 0.81, 5.8, 7.1, 8.0], "bonds_at_the_saddle": "C–H 1.63 Å", "log10_prefactor": 14.2}, {"step": "CO* + O* → CO2*", "times": "3", "rev-vdW-DF2": [0.95, 1.43, -2.1, 0.6, 2.5], "r²SCAN+rVV10": [1.12, 1.54, -3.2, -0.3, 1.7], "optB88-vdW": [0.86, 1.39, -1.6, 1.0, 2.9], "RPBE": [0.38, 1.36, -1.2, 1.3, 3.1], "bonds_at_the_saddle": "O–C 1.78 Å", "log10_prefactor": 13.2}, {"step": "CO2* → CO2(g)", "times": "3", "rev-vdW-DF2": [0.17, 0.17, 12.3, 12.4, 12.5], "r²SCAN+rVV10": [0.27, 0.27, 11.3, 11.6, 11.8], "optB88-vdW": [0.23, 0.23, 11.7, 11.9, 12.1], "RPBE": [-0.11, 0.0, 13.0, 13.1, 13.1], "log10_prefactor": 14.0}, {"step": "2 H* → H2*, with no saddle by assumption", "times": "9/2", "note": "Many starts of H2* fell apart as they relaxed on the learned potential PET-MAD, so the simulation lets it split and rejoin with no saddle, beside any path that has one. DFT didn't test that.", "reaction_energy_eV": {"rev-vdW-DF2": 0.57, "r²SCAN+rVV10": 0.62, "optB88-vdW": 0.53, "RPBE": 0.53}}, {"step": "H2* → H2(g)", "times": "9/2", "rev-vdW-DF2": [0.47, 0.47, 9.4, 10.2, 10.7], "r²SCAN+rVV10": [0.65, 0.65, 7.4, 8.6, 9.3], "optB88-vdW": [0.39, 0.39, 10.3, 10.9, 11.3], "RPBE": [0.22, 0.22, 12.0, 12.3, 12.6], "log10_prefactor": 14.3}, {"step": "Rh* → Rh(s)", "reaction_energy_eV": {"rev-vdW-DF2": -1.55, "r²SCAN+rVV10": -1.62, "optB88-vdW": -1.47, "RPBE": -1.36}}]}, {"dose": "O2", "sum": "2 CCHC* + 19/2 O2(g) → 6 CO2(g) + H2O(g) + 6 O*", "steps": [{"step": "CCHC* → CHC* + C*", "times": "2", "rev-vdW-DF2": [-0.02, 1.13, 2.1, 4.2, 5.6], "r²SCAN+rVV10": [-0.18, 1.13, 2.2, 4.2, 5.6], "optB88-vdW": [0.04, 1.13, 2.2, 4.2, 5.6], "RPBE": [0.07, 1.18, 1.6, 3.7, 5.2], "bonds_at_the_saddle": "C–C 2.15 Å", "log10_prefactor": 14.1}, {"step": "O2(g) → O2*", "times": "19/2", "rev-vdW-DF2": [-1.7, 0.0, 5.2, 5.1, 5.1], "r²SCAN+rVV10": [-1.71, 0.0, 5.2, 5.1, 5.1], "optB88-vdW": [-1.73, 0.0, 5.2, 5.1, 5.1], "RPBE": [-0.92, 0.0, 5.2, 5.1, 5.1]}, {"step": "CHC* → CH* + C*", "times": "2", "rev-vdW-DF2": [-0.45, 0.87, 3.6, 5.2, 6.3], "r²SCAN+rVV10": [-0.57, 0.85, 3.9, 5.4, 6.5], "optB88-vdW": [-0.45, 0.86, 3.7, 5.2, 6.3], "RPBE": [-0.42, 0.87, 3.6, 5.1, 6.3], "bonds_at_the_saddle": "C–C 2.29 Å", "log10_prefactor": 12.8}, {"step": "O2* → 2 O*", "times": "19/2", "rev-vdW-DF2": [-2.72, 0.09, 12.3, 12.4, 12.5], "r²SCAN+rVV10": [-2.93, 0.15, 11.6, 11.9, 12.0], "optB88-vdW": [-2.72, 0.08, 12.4, 12.5, 12.6], "RPBE": [-2.58, 0.11, 12.0, 12.2, 12.3], "bonds_at_the_saddle": "O–O 1.65 Å", "log10_prefactor": 13.2}, {"step": "CH* + O* → HCO*", "times": "2", "rev-vdW-DF2": [0.4, 1.68, -4.6, -1.5, 0.7], "r²SCAN+rVV10": [0.52, 1.84, -6.3, -2.9, -0.4], "optB88-vdW": [0.36, 1.69, -4.6, -1.5, 0.7], "RPBE": [0.28, 1.66, -4.4, -1.3, 0.9], "bonds_at_the_saddle": "C–O 1.81 Å", "log10_prefactor": 13.3}, {"step": "HCO* → CO* + H*", "times": "2", "rev-vdW-DF2": [-1.08, 0.34, 10.3, 10.8, 11.2], "r²SCAN+rVV10": [-1.15, 0.31, 10.7, 11.2, 11.5], "optB88-vdW": [-1.01, 0.39, 9.8, 10.4, 10.9], "RPBE": [-1.15, 0.35, 10.2, 10.8, 11.2], "bonds_at_the_saddle": "C–H 1.19 Å", "log10_prefactor": 13.9}, {"step": "C* + O* → CO*", "times": "4", "rev-vdW-DF2": [-0.96, 1.84, -6.1, -2.7, -0.3], "r²SCAN+rVV10": [-0.79, 2.03, -8.2, -4.4, -1.8], "optB88-vdW": [-1.0, 1.84, -6.1, -2.7, -0.3], "RPBE": [-1.24, 1.8, -5.7, -2.4, 0.0], "bonds_at_the_saddle": "C–O 1.86 Å", "log10_prefactor": 13.5}, {"step": "CO* + O* → CO2*", "times": "6", "values": "as above"}, {"step": "CO2* → CO2(g)", "times": "6", "values": "as above"}, {"step": "H* + O* → OH*", "times": "2", "rev-vdW-DF2": [0.29, 1.29, 0.6, 2.9, 4.5], "r²SCAN+rVV10": [0.29, 1.4, -0.6, 1.9, 3.7], "optB88-vdW": [0.25, 1.3, 0.4, 2.8, 4.4], "RPBE": [0.3, 1.27, 0.8, 3.1, 4.7], "bonds_at_the_saddle": "O–H 1.36 Å", "log10_prefactor": 14.2}, {"step": "2 OH* → H2O* + O*", "rev-vdW-DF2": [-0.26, 0.11, 12.1, 12.2, 12.2], "r²SCAN+rVV10": [-0.11, 0.26, 10.5, 10.9, 11.1], "optB88-vdW": [-0.26, 0.11, 12.1, 12.2, 12.2], "RPBE": [-0.53, 0.0, 13.0, 13.1, 13.1], "bonds_at_the_saddle": "O–H 1.32 Å, H–O 1.14 Å", "log10_prefactor": 13.2}, {"step": "H2O* → H2O(g)", "rev-vdW-DF2": [0.5, 0.5, 10.1, 10.8, 11.3], "r²SCAN+rVV10": [0.64, 0.64, 8.6, 9.6, 10.2], "optB88-vdW": [0.51, 0.51, 10.0, 10.7, 11.2], "RPBE": [0.08, 0.08, 13.0, 13.1, 13.1], "log10_prefactor": 15.2}]}]}, "competing_reactions": {"fastest_steps_of_each_reactant_and_ligand": {"Rh(CH2CHCHCH2)(Cp)*": [{"step": "Rh(CH2CHCHCH2)(Cp)* → Rh(CH2CHCHCH2)* + (Cp)*", "values": "as above"}, {"step": "Rh(CH2CHCHCH2)(Cp)* → Rh(cyclo[CCHCHCHCH])(CH2CHCHCH2)* + H*", "rev-vdW-DF2": [-0.86, 0.54, 8.0, 8.8, 9.4], "r²SCAN+rVV10": [-1.03, 0.54, 7.9, 8.8, 9.3], "optB88-vdW": [-0.76, 0.58, 7.6, 8.4, 9.1], "RPBE": [-0.59, 0.69, 6.4, 7.4, 8.2], "bonds_at_the_saddle": "C–H 1.60 Å", "log10_prefactor": 13.5}, {"step": "Rh(CH2CHCHCH2)(Cp)* → Rh(CH2CHCHCH)(Cp)* + H*", "note": "Its top is the highest of several saddles.", "rev-vdW-DF2": [-0.66, 0.63, 7.7, 8.6, 9.2], "r²SCAN+rVV10": [-0.72, 0.57, 8.3, 9.0, 9.6], "optB88-vdW": [-0.61, 0.76, 6.3, 7.4, 8.1], "RPBE": [-0.7, 0.95, 4.3, 5.7, 6.7], "bonds_at_the_saddle": "C–H 1.59 Å", "log10_prefactor": 14.1}, {"step": "Rh(CH2CHCHCH2)(Cp)* → Rh(CH2CHCHCH2)Cp(g)", "rev-vdW-DF2": [2.83, 2.83, -12.5, -7.3, -3.7], "r²SCAN+rVV10": [3.29, 3.29, -17.4, -11.3, -7.1], "optB88-vdW": [2.8, 2.8, -12.2, -7.0, -3.4], "RPBE": [0.57, 0.57, 11.6, 12.6, 13.1], "log10_prefactor": 17.6}], "O2*": [{"step": "O2* → 2 O*", "values": "as above"}, {"step": "O2* → O2(g)", "rev-vdW-DF2": [1.7, 1.7, -1.0, 2.1, 4.2], "r²SCAN+rVV10": [1.71, 1.71, -1.1, 2.0, 4.1], "optB88-vdW": [1.73, 1.73, -1.3, 1.8, 3.9], "RPBE": [0.92, 0.92, 7.3, 8.9, 10.0], "log10_prefactor": 17.0}], "CH2CHCHCH2*": [{"step": "CH2CHCHCH2* → CH2CHCCH2* + H*", "rev-vdW-DF2": [-0.04, 0.43, 9.8, 10.3, 10.7], "r²SCAN+rVV10": [-0.06, 0.43, 9.8, 10.3, 10.7], "optB88-vdW": [0.06, 0.53, 8.7, 9.5, 10.0], "RPBE": [0.1, 0.58, 8.2, 9.0, 9.6], "bonds_at_the_saddle": "C–H 1.61 Å", "log10_prefactor": 14.1}, {"step": "CH2CHCHCH2* → CH2CHCHCH* + H*", "rev-vdW-DF2": [-0.11, 0.5, 8.8, 9.5, 10.0], "r²SCAN+rVV10": [-0.14, 0.5, 8.7, 9.4, 9.9], "optB88-vdW": [-0.01, 0.6, 7.7, 8.6, 9.2], "RPBE": [0.05, 0.65, 7.2, 8.1, 8.8], "bonds_at_the_saddle": "C–H 1.59 Å", "log10_prefactor": 13.8}, {"step": "CH2CHCHCH2* + O* → CH2CHCCH2* + OH*", "rev-vdW-DF2": [0.25, 1.4, 0.0, 2.3, 3.9], "r²SCAN+rVV10": [0.23, 1.5, -1.0, 1.5, 3.2], "optB88-vdW": [0.31, 1.49, -1.0, 1.5, 3.3], "RPBE": [0.4, 1.58, -1.9, 0.8, 2.6], "bonds_at_the_saddle": "C–H 1.46 Å, H–O 1.27 Å", "log10_prefactor": 14.6}, {"step": "CH2CHCHCH2* → CH2CHCHCH2(g)", "rev-vdW-DF2": [2.32, 2.32, -6.1, -2.0, 1.0], "r²SCAN+rVV10": [2.73, 2.73, -10.5, -5.5, -2.1], "optB88-vdW": [2.23, 2.23, -5.2, -1.1, 1.7], "RPBE": [0.99, 0.99, 8.0, 9.7, 10.9], "log10_prefactor": 18.4}], "(Cp)*": [{"step": "(Cp)* → cyclo[CCHCHCHCH]* + H*", "rev-vdW-DF2": [0.69, 1.13, 2.8, 4.7, 6.0], "r²SCAN+rVV10": [0.66, 1.16, 2.6, 4.5, 5.9], "optB88-vdW": [0.74, 1.19, 2.3, 4.2, 5.6], "RPBE": [0.74, 1.19, 2.3, 4.2, 5.6], "bonds_at_the_saddle": "C–H 1.71 Å", "log10_prefactor": 14.7}, {"step": "(Cp)* → CHCHCHCHCH*", "rev-vdW-DF2": [0.36, 1.14, 1.6, 3.6, 5.0], "r²SCAN+rVV10": [0.31, 1.17, 1.3, 3.3, 4.8], "optB88-vdW": [0.44, 1.2, 0.9, 3.0, 4.5], "RPBE": [0.47, 1.23, 0.6, 2.8, 4.3], "bonds_at_the_saddle": "C–C 1.99 Å", "log10_prefactor": 13.6}, {"step": "(Cp)* + O* → cyclo[CCHCHCHCH]* + OH*", "rev-vdW-DF2": [0.98, 1.73, -3.6, -0.7, 1.5], "r²SCAN+rVV10": [0.95, 1.82, -4.6, -1.4, 0.8], "optB88-vdW": [1.0, 1.76, -4.0, -0.9, 1.2], "RPBE": [1.04, 1.77, -4.0, -1.0, 1.2], "bonds_at_the_saddle": "C–H 1.57 Å, H–O 1.13 Å", "log10_prefactor": 14.6}]}, "the_precursor_alone": {"about": "One dose and purge of the precursor on the clean face at 400 °C, in rev-vdW-DF2's simulation.", "gases_given_off_less_taken_up_per_nm2": {"H2(g)": 5.2, "Rh(CH2CHCHCH2)Cp(g)": -1.8, "CpH(g)": 0.04, "CH2CHCHCH2(g)": 0.021}, "left_on_each_nm2": {"CCHCHCHC*": 1.8, "CCHCHC*": 1.7}, "one_of_its_routes": "Rh(CH2CHCHCH2)Cp(g) → Rh(s) + CCHCHCHC* + CCHCHC* + 3 H2(g)", "steps": [{"step": "Rh(CH2CHCHCH2)Cp(g) → Rh(CH2CHCHCH2)(Cp)*", "values": "as above"}, {"step": "Rh(CH2CHCHCH2)(Cp)* → Rh(CH2CHCHCH2)* + (Cp)*", "values": "as above"}, {"step": "(Cp)* → CHCHCHCHCH*", "values": "as above"}, {"step": "Rh(CH2CHCHCH2)* → Rh(CH2CHCHCH)* + H*", "values": "as above"}, {"step": "Rh(CH2CHCHCH)* → Rh* + CH2CHCHCH*", "values": "as above"}, {"step": "CHCHCHCHCH* → CHCHCHCHC* + H*", "rev-vdW-DF2": [-0.25, 0.33, 10.6, 11.1, 11.4], "r²SCAN+rVV10": [-0.31, 0.31, 10.8, 11.2, 11.5], "optB88-vdW": [-0.2, 0.38, 10.0, 10.6, 11.0], "RPBE": [-0.22, 0.37, 10.2, 10.7, 11.1], "bonds_at_the_saddle": "C–H 1.57 Å", "log10_prefactor": 13.9}, {"step": "CHCHCHCHC* → CCHCHCHC* + H*", "rev-vdW-DF2": [-0.23, 0.39, 10.6, 11.1, 11.6], "r²SCAN+rVV10": [-0.3, 0.35, 11.0, 11.5, 11.9], "optB88-vdW": [-0.21, 0.42, 10.2, 10.8, 11.3], "RPBE": [-0.27, 0.37, 10.8, 11.3, 11.7], "bonds_at_the_saddle": "C–H 1.50 Å", "log10_prefactor": 14.5}, {"step": "CH2CHCHCH* → CH2CHCHC* + H*", "values": "as above"}, {"step": "CH2CHCHC* → CHCHCHC* + H*", "values": "as above"}, {"step": "CHCHCHC* → CCHCHC* + H*", "values": "as above"}, {"step": "2 H* → H2*, with no saddle by assumption", "times": "3", "values": "as above"}, {"step": "H2* → H2(g)", "times": "3", "values": "as above"}, {"step": "Rh* → Rh(s)", "values": "as above"}]}, "by_thermodynamics": {"about": "Each reactant's most favourable overall reaction by itself or with the film, whatever its rate, among the calculated solids and this network's gases, by rev-vdW-DF2's free energy at 300 °C.", "Rh(CH2CHCHCH2)Cp": {"reaction": "Rh(CH2CHCHCH2)Cp(g) → Rh(s) + 25/4 C(s) + 11/4 CH4(g)", "electronic energy, and free energy at 200, 300 and 400 °C with each gas at 1 bar, in eV": {"rev-vdW-DF2": [-4.74, -5.7, -5.88, -6.05], "r²SCAN+rVV10": [-4.87, -5.83, -6.01, -6.18], "optB88-vdW": [-4.88, -5.84, -6.02, -6.19], "RPBE": [-3.77, -4.73, -4.91, -5.08]}, "agreement": "The functionals agree on the sign at 300 °C, where they differ by up to 1.11 eV, or 19% of its mean size."}, "O2": {"reaction": "Rh(s) + O2(g) → RhO2(s)", "electronic energy, and free energy at 200, 300 and 400 °C with each gas at 1 bar, in eV": {"rev-vdW-DF2": [-2.83, -1.84, -1.65, -1.45], "r²SCAN+rVV10": [-3.03, -2.04, -1.85, -1.66], "optB88-vdW": [-3.05, -2.07, -1.87, -1.68], "RPBE": [-1.83, -0.85, -0.65, -0.46]}, "agreement": "The functionals agree on the sign at 300 °C, where they differ by up to 1.22 eV, or 81% of its mean size."}}, "decomposition_in_the_gas": {"method": "Single points in Gaussian bases in our DFT code, on PBE0-D3(BJ) structures, for the single steps that a search with the learned potential OrbMol-v2 found likeliest. Saddles have transition-state theory's rates, and bonds that break without one a ceiling, from rejoining at every collision. The rates are for 10 Pa of the vapour in 100 Pa of N2, and are forward ones alone, so less is lost where the products rejoin. Surfaces, chains and routes of several steps aren't counted, and can be far faster. Against 5 measured rates of silanes' and aluminium alkyls' eliminations at high pressure, the rates were off by a mean factor of 18.1 in ωB97M-V, 19.8 in PBE0-D3(BJ) and 86.0 in r²SCAN-D4. As free-energy barriers, in ωB97M-V, 8 differences between them of over 0.2 eV (0.68 on average) were 29% off, and 100% had the right sign. So ωB97M-V missed our pass mark (tenfold, with differences under 50% off and 85% right in sign). No transition metal's rate was checked, nor the slowing at low pressure. These rates aren't in the simulation.", "Rh(CH2CHCHCH2)Cp": {"fastest_at_400_°C": "Rh(CH2CHCHCH2)Cp → RhCp + CH2CHCHCH2", "doubts": ["Some of these results are doubtful; see the notes after them."], "log10 of a ceiling on the calculated channels' forward rate per second at 200, 300 and 400 °C": {"ωB97M-V": [-13.3, -7.4, -3.3], "PBE0-D3(BJ)": [-15.5, -9.2, -4.9], "r²SCAN-D4": [-17.8, -11.2, -6.5], "ωB97M(2)": [-20.0, -13.0, -8.1], "CCSD(T)": [-18.4, -11.7, -6.9]}, "notes_on_the_results": {"doubts": ["The fastest channel, Rh(CH2CHCHCH2)Cp → RhCp + CH2CHCHCH2, needs a change of spin, so its real rate may be lower by many powers of ten.", "ωB97M-V's energy of Rh(CH2CHCHCH2)Cp → RhCp + CH2CHCHCH2 is 47 kJ/mol below CCSD(T)'s 361 (both electronic), so the main value is unsure."]}}, "O2": {"fastest_at_400_°C": "O2 → 2 O", "log10 of a ceiling on the calculated channels' forward rate per second at 200, 300 and 400 °C": {"ωB97M-V": [-48.3, -38.7, -32.0], "PBE0-D3(BJ)": [-49.1, -39.4, -32.5], "r²SCAN-D4": [-51.4, -41.2, -34.1], "ωB97M(2)": [-47.9, -38.4, -31.7], "CCSD(T)": [-45.8, -36.6, -30.2]}}}}, "simulated_growth": {"about": "Simulated every 25 °C. Growth is the metal's atoms a nm² in the last cycle, and counts from 0.15. It's unlimited, as in chemical vapour deposition, if it's over 30 or if a dose of the precursor by itself still deposits over a quarter as much after 200 to 1,900 s of it, on the shared steps, which lack any traps or routes that this cycle's add. That deposit may then still be changing, by tenfold or more. What one reactant deposits otherwise is named at about that share, and etching is a net loss of the metal. Such rates assume an endless supply of gas. Self-limited growth needn't be saturated, since the cycle may clear the residues that stop a reactant by itself. A window is where growth is self-limited, the metal's share of the deposit is within 9 at.% of the film's, the precursor doesn't go on depositing with its residues, and no foreign solid is named. One is named only if it's favoured at the end of every dose (in unlimited growth, of the precursor's), among the elements and the incomplete set of compounds, nearly all binary, that were calculated. The face also has to hold over one atom a nm² of each of its foreign elements, even if only in whole ligands, so a solid may be favoured within a window too. Of several, the one that gains most for each of its atoms is named, though another may be more stable. Wherever growth passed those tests as self-limited, up to five cycles were also run with the precursor's dose 100 times as long, and likewise with that of any co-reactant with Al or Zn. The precursor's part of a deposit is its metal, and that co-reactant's is all the rest. Unless that part was then under 4.5 atoms a nm², or under 7.5 times the usual growth, whole runs followed with the dose 10 and 100 times as long, and one that swings gives its mean. A rise from one length to the next is steep if each usual dose's length adds over 0.15 atoms a nm², and over a quarter of the usual growth. Growth doesn't count as self-limited where that part passes 45 atoms a nm² (80 for the precursor on a metal, with a co-reactant of Si or B, or with one of Al or Zn where the precursor alone deposits under 0.15) with or after a steep rise, even if it then levels off. Where the hundredfold dose gave under 45, but over 13.5 and over 22.5 times the usual growth, a dose 1,000 times as long was run too, which counts only if its own rise is steep. All those runs start from the clean face, which a longer dose can poison sooner, so a rise can be missed. The amounts are given up to 400 °C, and not for the further runs. All four functionals put every checked deposition from a halide, a carbonyl or RuO4 too far uphill, by about half of its enthalpy's mean size, so a lack of growth, or etching, may be false even where they agree.", "doubt": "As the precursor lands, a ligand already lets go of much of its hold on the metal, so its binding includes that, and its first barriers aren't those of the whole molecule. Whether a search finds such a form is partly chance, and can make similar precursors' binding differ by over 2 eV. The precursor's carbon has no sink in the model's main runs, so any that stays shuts the face, and limits the growth by assumption. A lack of deposition by the precursor alone, or a window's upper end, is therefore no sign that it's stable. In the other limit, if its carbon can also become graphite with no barrier, which may be too easy, the precursor alone first goes on depositing at 450 °C in rev-vdW-DF2. Only bare C atoms and chains become graphite, so any other fragments can jam the face, and delay that by over 100 K. RhO2 leaves as fast as its vapour pressure in the model allows at 350 to 400 °C in RPBE. That rate is an upper bound, and the pressure can be several powers of ten off, so any etching, onset or end of growth there is unsure. Whether rev-vdW-DF2 has a window rests on which adsorbates are assumed to crowd each other.", "rev-vdW-DF2": {"outcomes": {"50 to 100 °C": "no growth of Rh, with solid C favoured", "125 to 150 °C": "self-limited growth, with solid C favoured", "175 to 625 °C": "self-limited growth", "650 °C": "unlimited growth, with solid C favoured"}, "°C": [100, 150, 200, 250, 300, 350, 400], "Rh in a cycle": [0, 2.3, 2.4, 2.3, 2.4, 2.6, 2.5], "Rh from the precursor alone, with no sink for its carbon": [0, 0, 0, 0, 0, 0, 0.0073], "Rh from the precursor alone, if its residues can form solids, and its carbon graphite, with no barrier": [0, 0, 0, 0, 0.0086, 0, 0], "C left in broken ligands by its first dose": [12, 13, 14, 15, 15, 16, 16], "at_100_°C_where_the_cycles_give_no_growth": {"left_on_each_nm2": {"O*": 14, "CCHC*": 3.1, "RhO(Cp)*": 0.66, "RhO(CH2CHCHCH2)*": 0.4}, "most_limiting_step": "Rh(CH2CHCHCH2)* → Rh(CH2CHCHCH)* + H*, in the dose and purge of O2. Its barrier on the bare face is 0.44 eV. Made ten times faster both ways, it raises the growth a few cycles later from 1.4e-05 to 0.00011, the most of 2 tried that pile up no residue. Over the last 20 of 200 more cycles the mean growth is 0.00021 with that haste, and 7.7e-06 without."}}, "r²SCAN+rVV10": {"outcomes": {"50 to 175 °C": "no growth of Rh, with solid C favoured", "200 °C": "self-limited growth, with solid C favoured", "225 to 625 °C": "self-limited growth", "650 °C": "unlimited growth, with solid C favoured"}, "°C": [100, 150, 200, 250, 300, 350, 400], "Rh in a cycle": [0, 0, 2.9, 2.5, 2.4, 2.4, 2.5], "Rh from the precursor alone, with no sink for its carbon": [0, 0, 0, 0, 0, 0, 0], "Rh from the precursor alone, if its residues can form solids, and its carbon graphite, with no barrier": [0, 0, 0, 0, 0.011, 0, 0], "C left in broken ligands by its first dose": [15, 15, 15, 16, 17, 17, 18], "at_175_°C_where_the_cycles_give_no_growth": {"left_on_each_nm2": {"O*": 14, "CCHC*": 4.5, "CHCCH*": 0.89}, "most_limiting_step": "None was found within a few cycles, but making CHCCH* → CHC* + CH* ten times faster both ways helps later. Over the last 20 of 200 more cycles the mean growth is 5.8e-05 with that haste, and 6.2e-06 without. No other step was followed so long."}}, "optB88-vdW": {"outcomes": {"50 to 125 °C": "no growth of Rh, with solid C favoured", "150 to 175 °C": "self-limited growth, with solid C favoured", "200 to 575 °C": "self-limited growth", "600 to 650 °C": "unlimited growth, with solid C favoured"}, "°C": [100, 150, 200, 250, 300, 350, 400], "Rh in a cycle": [0, 1.7, 2.7, 3.0, 3.1, 3.1, 2.9], "Rh from the precursor alone, with no sink for its carbon": [0.015, 0, 0, 0, 0, 0, 0.0091], "Rh from the precursor alone, if its residues can form solids, and its carbon graphite, with no barrier": [0.015, 0, 0, 0, 0.0079, 0, 0], "C left in broken ligands by its first dose": [7.2, 12, 13, 14, 14, 14, 14], "at_125_°C_where_the_cycles_give_no_growth": {"left_on_each_nm2": {"O*": 14, "RhO(CH2CHCHCH2)*": 1.4, "RhO(Cp)*": 0.86, "CHCCH*": 0.81}, "most_limiting_step": "The face is still slowly filling with C, of which the doses remove less than they bring."}}, "RPBE": {"outcomes": {"50 to 150 °C": "no growth of Rh, with solid C favoured", "175 to 200 °C": "self-limited growth, with solid C favoured", "225 to 375 °C": "self-limited growth", "400 °C": "no growth of Rh", "425 to 650 °C": "etching"}, "°C": [100, 150, 200, 250, 300, 350, 400], "Rh in a cycle": [0, 0.057, 0.7, 1.6, 1.5, 1.4, -0.055], "Rh from the precursor alone, with no sink for its carbon": [0, 0, 0, 0, 0, 0, 0], "Rh from the precursor alone, if its residues can form solids, and its carbon graphite, with no barrier": [0, 0, 0, 0.0086, 0, 0.059, 1.7], "C left in broken ligands by its first dose": [4.3, 8.5, 9.8, 11, 10, 8.9, 7.5], "at_150_°C_where_the_cycles_give_no_growth": {"left_on_each_nm2": {"O*": 8.0, "C*": 2.5, "CCHC*": 0.87, "CH*": 0.68}, "most_limiting_step": "CH* + O* → HCO*, in the dose and purge of O2. Its barrier on the bare face is 1.66 eV. Made ten times faster both ways, it raises the growth a few cycles later from 0.057 to 0.15, the most of 32 tried that pile up no residue. Over the last 20 of 200 more cycles the mean growth is 0.14 with that haste, and 0.057 without."}}, "rev-vdW-DF2, if every adsorbate crowds every other": {"50 to 300 °C": "no growth of Rh, with solid C favoured", "325 °C": "no growth of Rh, with solid RhO2 favoured", "350 to 400 °C": "self-limited growth, with solid C favoured", "425 to 600 °C": "self-limited growth", "625 to 650 °C": "unlimited growth, with solid C favoured"}}, "one_simulated_cycle": {"about": "Cycle 3 of rev-vdW-DF2's simulation at 300 °C, on each nm². Only the largest amounts are given.", "doses": [{"dose": "Rh(CH2CHCHCH2)Cp", "gases_given_off_less_taken_up": {"H2(g)": 7.2, "CO2(g)": 3.7, "H2O(g)": 2.5, "Rh(CH2CHCHCH2)Cp(g)": -2.4, "CO(g)": 2.3, "CpH(g)": 0.1, "CH2CHCHCH2(g)": 0.056}, "left_after_its_purge": {"CCHC*": 3.3, "O*": 1.5, "CCHCHC*": 0.68, "CCHCHCHC*": 0.46}}, {"dose": "O2", "gases_given_off_less_taken_up": {"O2(g)": -22, "CO2(g)": 15, "H2O(g)": 2.7, "H2(g)": 0.33}, "left_after_its_purge": {"O*": 14}}]}, "simulated_window_up_to_400_°C": {"rev-vdW-DF2": "175 to 400 °C", "r²SCAN+rVV10": "225 to 400 °C", "optB88-vdW": "200 to 400 °C", "RPBE": "225 to 375 °C", "agreement": "All have one, and share 225 to 375 °C.", "rev-vdW-DF2, if every adsorbate crowds every other": "none", "rev-vdW-DF2, if the steps whose tops weren't found have no barrier": "175 to 400 °C", "what the precursor's own deposition leaves of each window if its carbon can also become graphite with no barrier": {"rev-vdW-DF2": "175 to 400 °C", "r²SCAN+rVV10": "225 to 400 °C", "optB88-vdW": "200 to 400 °C", "RPBE": "225 to 375 °C"}, "caveat": "Within rev-vdW-DF2's window, a long dose of the precursor by itself favours solid C. It might go on decomposing on that solid, which the model can't show, so a real window may end far lower.", "solids_within_a_cycle": "At 300 °C rev-vdW-DF2 favours solid C after Rh(CH2CHCHCH2)Cp, by 0.90 eV an atom; and RhO2 after O2, by 0.40 eV an atom. The model keeps such atoms on top, for another dose to remove, so a real film may be less pure, or that solid.", "self-limited growth, without the window's other conditions": {"rev-vdW-DF2": "125 to 400 °C", "r²SCAN+rVV10": "200 to 400 °C", "optB88-vdW": "150 to 400 °C", "RPBE": "175 to 375 °C"}}}